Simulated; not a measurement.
{"material": "amorphous Ti₀.₈Y₀.₂O₁.₉ on GaN", "family": "amorphous insulators on GaN and silicon carbide", "design": {"channel": "GaN", "host": "Ti", "guest": "Y", "share": 0.2, "nitrogen": 0}, "what": "one periodic stack of amorphous Ti₀.₈Y₀.₂O₁.₉ and GaN(0001), with two interfaces", "formula": "Ga120Ti32Y8H18N120O85", "method": "Quenched from the melt with the learned potential PET-MAD, and partly relaxed in r²SCAN with the channel's inner planes held. The barriers use this stack's line-up, HSE06 edges for the channel, and dielectric-dependent PBE0 edges for the vibrating glass. The channel is two mirrored halves, whose backs are capped with hydrogen and face each other across a gap.", "check_against_measurements": {"summary": "Barriers for holes were compared with 18 photoemission values from three groups, mostly of simple oxides on GaN. A change of insulator within one group's values was 0.63 eV off, against 1.03 eV for predicting no change, but among the metal oxides alone it was hardly better than predicting no change. Barriers for electrons failed the same check (1.6 eV off, no better than no change), and oxynitrides, the interface's own dipole and the other properties are unchecked.", "properties": {"barrier for holes": {"bar": "missed, with an error in a change of 0.63 eV, where 0.5 was allowed and predicting no change gives 1.03", "least_change_taken_as_resolved": "0.65 eV"}}, "failed": {"barrier for electrons": "an error in a change of 1.63 eV, against a bar of 0.50 and 1.60 for predicting no change"}}, "caveats": ["The hybrid's gaps of these glasses can miss those of real films by about 2 eV either way. Silica's is 9.9 eV against a measured 8.9 (Afanas'ev and Stesmans, 2000), and MgO's barriers on GaN are 2.3 eV for holes and 0.1 for electrons, against a measured 1.2 and 2.8 (Supardan and colleagues, 2019)."], "caution": "Some of these results are doubtful; see the notes after them.", "against_photoemission": "This very pair wasn't compared. In the check's TiO₂ on GaN, the insulator's conduction edge over the channel's valence edge is 0.53 eV above one group's measured value, and the barrier for holes is 0.34 eV above one group's measured value. This design may miss by another amount.", "quench_ps": 13.8, "barriers_ev": {"electrons": 0.755, "holes": 1.021}, "r2scan_gap_at_one_k_point_ev": 2.427, "largest_force_left_ev_angstrom": 0.435, "structure_from_learned_potential": {"lattice_angstrom": [[9.567, 5.524, 0.0], [-9.567, 5.524, 0.0], [0.0, 0.0, 47.21]], "sites_fractional": [["Ga", 0.9991, 0.5056, 0.5953], ["Ga", 0.1651, 0.8345, 0.5927], ["Ga", 0.0015, 0.0085, 0.5971], ["Ga", 0.1687, 0.3351, 0.5949], ["Ga", 0.3316, 0.669, 0.5928], ["Ga", 0.3327, 0.169, 0.5929], ["Ga", 0.498, 0.5015, 0.5907], ["Ga", 0.6663, 0.837, 0.5939], ["Ga", 0.4984, 0.0016, 0.594], ["Ga", 0.6725, 0.3389, 0.5975], ["Ga", 0.8315, 0.6685, 0.5926], ["Ga", 0.83, 0.1656, 0.5968], ["N", 0.1646, 0.6682, 0.5799], ["N", 0.3326, 0.0015, 0.5799], ["N", 0.1663, 0.1696, 0.5804], ["N", 0.33, 0.5014, 0.5794], ["N", 0.4994, 0.8359, 0.5806], ["N", 0.504, 0.3346, 0.5814], ["N", 0.6662, 0.671, 0.5793], ["N", 0.834, 0.0033, 0.5814], ["N", 0.6664, 0.1696, 0.5821], ["N", 0.8333, 0.5022, 0.5804], ["N", 0.9991, 0.8397, 0.5819], ["N", 0.9988, 0.3353, 0.5833], ["Ga", 0.1659, 0.6664, 0.539], ["Ga", 0.3336, 0.0001, 0.539], ["Ga", 0.1661, 0.1667, 0.5394], ["Ga", 0.3321, 0.4997, 0.5386], ["Ga", 0.5002, 0.8338, 0.5392], ["Ga", 0.5015, 0.3329, 0.5396], ["Ga", 0.667, 0.6679, 0.5386], ["Ga", 0.834, 0.0009, 0.54], ["Ga", 0.6672, 0.1676, 0.5403], ["Ga", 0.833, 0.4995, 0.5395], ["Ga", 0.9999, 0.835, 0.5398], ["Ga", 0.9996, 0.3334, 0.5405], ["N", 0.0, 0.5, 0.5257], ["N", 0.1667, 0.8333, 0.5257], ["N", 0.0, 0.0, 0.5257], ["N", 0.1667, 0.3333, 0.5257], ["N", 0.3333, 0.6667, 0.5257], ["N", 0.3333, 0.1667, 0.5257], ["N", 0.5, 0.5, 0.5257], ["N", 0.6667, 0.8333, 0.5257], ["N", 0.5, 0.0, 0.5257], ["N", 0.6667, 0.3333, 0.5257], ["N", 0.8333, 0.6667, 0.5257], ["N", 0.8333, 0.1667, 0.5257], ["Ga", 0.0, 0.5, 0.4843], ["Ga", 0.1667, 0.8333, 0.4843], ["Ga", 0.0, 0.0, 0.4843], ["Ga", 0.1667, 0.3333, 0.4843], ["Ga", 0.3333, 0.6667, 0.4843], ["Ga", 0.3333, 0.1667, 0.4843], ["Ga", 0.5, 0.5, 0.4843], ["Ga", 0.6667, 0.8333, 0.4843], ["Ga", 0.5, 0.0, 0.4843], ["Ga", 0.6667, 0.3333, 0.4843], ["Ga", 0.8333, 0.6667, 0.4843], ["Ga", 0.8333, 0.1667, 0.4843], ["N", 0.1667, 0.6667, 0.4707], ["N", 0.3333, 1.0, 0.4707], ["N", 0.1667, 0.1667, 0.4707], ["N", 0.3333, 0.5, 0.4707], ["N", 0.5, 0.8333, 0.4707], ["N", 0.5, 0.3333, 0.4707], ["N", 0.6667, 0.6667, 0.4707], ["N", 0.8333, 1.0, 0.4707], ["N", 0.6667, 0.1667, 0.4707], ["N", 0.8333, 0.5, 0.4707], ["N", 0.0, 0.8333, 0.4707], ["N", 1.0, 0.3333, 0.4707], ["Ga", 0.1667, 0.6667, 0.4293], ["Ga", 0.3333, 1.0, 0.4293], ["Ga", 0.1667, 0.1667, 0.4293], ["Ga", 0.3333, 0.5, 0.4293], ["Ga", 0.5, 0.8333, 0.4293], ["Ga", 0.5, 0.3333, 0.4293], ["Ga", 0.6667, 0.6667, 0.4293], ["Ga", 0.8333, 1.0, 0.4293], ["Ga", 0.6667, 0.1667, 0.4293], ["Ga", 0.8333, 0.5, 0.4293], ["Ga", 0.0, 0.8333, 0.4293], ["Ga", 1.0, 0.3333, 0.4293], ["N", 0.0, 0.5, 0.4157], ["N", 0.1667, 0.8333, 0.4157], ["N", 0.0, 0.0, 0.4157], ["N", 0.1667, 0.3333, 0.4157], ["N", 0.3333, 0.6667, 0.4157], ["N", 0.3333, 0.1667, 0.4157], ["N", 0.5, 0.5, 0.4157], ["N", 0.6667, 0.8333, 0.4157], ["N", 0.5, 0.0, 0.4157], ["N", 0.6667, 0.3333, 0.4157], ["N", 0.8333, 0.6667, 0.4157], ["N", 0.8333, 0.1667, 0.4157], ["Ga", 0.0, 0.5, 0.3743], ["Ga", 0.1667, 0.8333, 0.3743], ["Ga", 0.0, 0.0, 0.3743], ["Ga", 0.1667, 0.3333, 0.3743], ["Ga", 0.3333, 0.6667, 0.3743], ["Ga", 0.3333, 0.1667, 0.3743], ["Ga", 0.5, 0.5, 0.3743], ["Ga", 0.6667, 0.8333, 0.3743], ["Ga", 0.5, 0.0, 0.3743], ["Ga", 0.6667, 0.3333, 0.3743], ["Ga", 0.8333, 0.6667, 0.3743], ["Ga", 0.8333, 0.1667, 0.3743], ["N", 0.1667, 0.6667, 0.3607], ["N", 0.3333, 1.0, 0.3607], ["N", 0.1667, 0.1667, 0.3607], ["N", 0.3333, 0.5, 0.3607], ["N", 0.5, 0.8333, 0.3607], ["N", 0.5, 0.3333, 0.3607], ["N", 0.6667, 0.6667, 0.3607], ["N", 0.8333, 1.0, 0.3607], ["N", 0.6667, 0.1667, 0.3607], ["N", 0.8333, 0.5, 0.3607], ["N", 0.0, 0.8333, 0.3607], ["N", 1.0, 0.3333, 0.3607], ["H", 0.3333, 1.0, 0.3391], ["H", 0.1667, 0.1667, 0.3391], ["H", 0.3333, 0.5, 0.3391], ["H", 0.5, 0.8333, 0.3391], ["H", 0.6667, 0.6667, 0.3391], ["H", 0.6667, 0.1667, 0.3391], ["H", 0.8333, 0.5, 0.3391], ["H", 0.0, 0.8333, 0.3391], ["H", 1.0, 0.3333, 0.3391], ["Ga", 0.0053, 0.4989, 0.0009], ["Ga", 0.1677, 0.8321, 0.9967], ["Ga", 0.0023, 0.9994, 0.0017], ["Ga", 0.1698, 0.3305, 0.001], ["Ga", 0.3359, 0.6633, 0.0008], ["Ga", 0.34, 0.1659, 0.0001], ["Ga", 0.5035, 0.4973, 0.0017], ["Ga", 0.6668, 0.8331, 0.9973], ["Ga", 0.5056, 0.0003, 0.0002], ["Ga", 0.6702, 0.3333, 0.0001], ["Ga", 0.8365, 0.6625, 0.999], ["Ga", 0.8377, 0.1672, 0.001], ["N", 0.171, 0.6696, 0.0131], ["N", 0.3337, 0.9941, 0.0126], ["N", 0.1731, 0.1655, 0.014], ["N", 0.3363, 0.4967, 0.0146], ["N", 0.5025, 0.832, 0.0131], ["N", 0.5042, 0.3325, 0.0145], ["N", 0.6726, 0.6697, 0.0125], ["N", 0.8318, 0.9961, 0.0135], ["N", 0.671, 0.168, 0.0141], ["N", 0.8372, 0.4981, 0.0138], ["N", 0.0021, 0.8302, 0.0125], ["N", 0.0033, 0.3325, 0.0143], ["Ga", 0.1676, 0.668, 0.0546], ["Ga", 0.3327, 0.9984, 0.0543], ["Ga", 0.1682, 0.1669, 0.0551], ["Ga", 0.3336, 0.4995, 0.0554], ["Ga", 0.5009, 0.8333, 0.0546], ["Ga", 0.5005, 0.333, 0.0553], ["Ga", 0.6682, 0.6682, 0.0544], ["Ga", 0.8323, 0.9988, 0.0548], ["Ga", 0.6673, 0.1672, 0.0551], ["Ga", 0.8336, 0.4996, 0.0549], ["Ga", 0.0007, 0.8323, 0.0543], ["Ga", 0.0003, 0.3333, 0.0553], ["N", 0.0, 0.5, 0.0686], ["N", 0.1667, 0.8333, 0.0686], ["N", 0.0, 0.0, 0.0686], ["N", 0.1667, 0.3333, 0.0686], ["N", 0.3333, 0.6667, 0.0686], ["N", 0.3333, 0.1667, 0.0686], ["N", 0.5, 0.5, 0.0686], ["N", 0.6667, 0.8333, 0.0686], ["N", 0.5, 0.0, 0.0686], ["N", 0.6667, 0.3333, 0.0686], ["N", 0.8333, 0.6667, 0.0686], ["N", 0.8333, 0.1667, 0.0686], ["Ga", 0.0, 0.5, 0.11], ["Ga", 0.1667, 0.8333, 0.11], ["Ga", 0.0, 0.0, 0.11], ["Ga", 0.1667, 0.3333, 0.11], ["Ga", 0.3333, 0.6667, 0.11], ["Ga", 0.3333, 0.1667, 0.11], ["Ga", 0.5, 0.5, 0.11], ["Ga", 0.6667, 0.8333, 0.11], ["Ga", 0.5, 0.0, 0.11], ["Ga", 0.6667, 0.3333, 0.11], ["Ga", 0.8333, 0.6667, 0.11], ["Ga", 0.8333, 0.1667, 0.11], ["N", 0.1667, 0.6667, 0.1236], ["N", 0.3333, 1.0, 0.1236], ["N", 0.1667, 0.1667, 0.1236], ["N", 0.3333, 0.5, 0.1236], ["N", 0.5, 0.8333, 0.1236], ["N", 0.5, 0.3333, 0.1236], ["N", 0.6667, 0.6667, 0.1236], ["N", 0.8333, 1.0, 0.1236], ["N", 0.6667, 0.1667, 0.1236], ["N", 0.8333, 0.5, 0.1236], ["N", 0.0, 0.8333, 0.1236], ["N", 1.0, 0.3333, 0.1236], ["Ga", 0.1667, 0.6667, 0.165], ["Ga", 0.3333, 1.0, 0.165], ["Ga", 0.1667, 0.1667, 0.165], ["Ga", 0.3333, 0.5, 0.165], ["Ga", 0.5, 0.8333, 0.165], ["Ga", 0.5, 0.3333, 0.165], ["Ga", 0.6667, 0.6667, 0.165], ["Ga", 0.8333, 1.0, 0.165], ["Ga", 0.6667, 0.1667, 0.165], ["Ga", 0.8333, 0.5, 0.165], ["Ga", 0.0, 0.8333, 0.165], ["Ga", 1.0, 0.3333, 0.165], ["N", 0.0, 0.5, 0.1786], ["N", 0.1667, 0.8333, 0.1786], ["N", 0.0, 0.0, 0.1786], ["N", 0.1667, 0.3333, 0.1786], ["N", 0.3333, 0.6667, 0.1786], ["N", 0.3333, 0.1667, 0.1786], ["N", 0.5, 0.5, 0.1786], ["N", 0.6667, 0.8333, 0.1786], ["N", 0.5, 0.0, 0.1786], ["N", 0.6667, 0.3333, 0.1786], ["N", 0.8333, 0.6667, 0.1786], ["N", 0.8333, 0.1667, 0.1786], ["Ga", 0.0, 0.5, 0.2201], ["Ga", 0.1667, 0.8333, 0.2201], ["Ga", 0.0, 0.0, 0.2201], ["Ga", 0.1667, 0.3333, 0.2201], ["Ga", 0.3333, 0.6667, 0.2201], ["Ga", 0.3333, 0.1667, 0.2201], ["Ga", 0.5, 0.5, 0.2201], ["Ga", 0.6667, 0.8333, 0.2201], ["Ga", 0.5, 0.0, 0.2201], ["Ga", 0.6667, 0.3333, 0.2201], ["Ga", 0.8333, 0.6667, 0.2201], ["Ga", 0.8333, 0.1667, 0.2201], ["N", 0.1667, 0.6667, 0.2336], ["N", 0.3333, 1.0, 0.2336], ["N", 0.1667, 0.1667, 0.2336], ["N", 0.3333, 0.5, 0.2336], ["N", 0.5, 0.8333, 0.2336], ["N", 0.5, 0.3333, 0.2336], ["N", 0.6667, 0.6667, 0.2336], ["N", 0.8333, 1.0, 0.2336], ["N", 0.6667, 0.1667, 0.2336], ["N", 0.8333, 0.5, 0.2336], ["N", 0.0, 0.8333, 0.2336], ["N", 1.0, 0.3333, 0.2336], ["H", 0.3333, 1.0, 0.2552], ["H", 0.1667, 0.1667, 0.2552], ["H", 0.3333, 0.5, 0.2552], ["H", 0.5, 0.8333, 0.2552], ["H", 0.6667, 0.6667, 0.2552], ["H", 0.6667, 0.1667, 0.2552], ["H", 0.8333, 0.5, 0.2552], ["H", 0.0, 0.8333, 0.2552], ["H", 1.0, 0.3333, 0.2552], ["O", 0.475, 0.9899, 0.6333], ["Ti", 0.2334, 0.2107, 0.6622], ["O", 0.0397, 0.7572, 0.9061], ["O", 0.2939, 0.5072, 0.7248], ["O", 0.5528, 0.0306, 0.962], ["O", 0.4626, 0.139, 0.853], ["Ti", 0.279, 0.9791, 0.7155], ["O", 0.8622, 0.0355, 0.9182], ["O", 0.2548, 0.709, 0.7875], ["O", 0.1099, 0.3204, 0.9127], ["Ti", 0.035, 0.5144, 0.7764], ["Ti", 0.2877, 0.3935, 0.8288], ["O", 0.0407, 0.5195, 0.9621], ["O", 0.3819, 0.1377, 0.7382], ["O", 0.89, 0.6515, 0.8434], ["Ti", 0.3268, 0.6827, 0.7382], ["Ti", 0.7526, 0.2434, 0.6655], ["O", 0.0138, 0.0545, 0.6352], ["Ti", 0.9938, 0.6267, 0.9389], ["O", 0.0845, 0.1626, 0.6854], ["Ti", 0.7197, 0.0323, 0.9384], ["O", 0.0005, 0.5458, 0.6337], ["O", 0.6638, 0.3337, 0.9607], ["O", 0.7107, 0.594, 0.7948], ["O", 0.5006, 0.2125, 0.7919], ["O", 0.7958, 0.6508, 0.631], ["O", 0.8093, 0.1441, 0.636], ["O", 0.0002, 0.6702, 0.6781], ["O", 0.3768, 0.3336, 0.8546], ["O", 0.492, 0.5195, 0.6292], ["Ti", 0.9865, 0.6409, 0.8724], ["O", 0.6773, 0.383, 0.8336], ["O", 0.205, 0.3444, 0.634], ["O", 0.6915, 0.5885, 0.6794], ["O", 0.6622, 0.8275, 0.6333], ["O", 0.799, 0.943, 0.685], ["O", 0.8463, 0.6244, 0.9602], ["Ti", 0.5993, 0.6346, 0.7708], ["O", 0.9304, 0.4546, 0.8701], ["Ti", 0.6414, 0.6598, 0.6472], ["Ti", 0.205, 0.4898, 0.939], ["O", 0.838, 0.5128, 0.9138], ["O", 0.8544, 0.0967, 0.794], ["O", 0.3443, 0.6301, 0.9629], ["Ti", 0.0396, 0.183, 0.7726], ["O", 0.1052, 0.9208, 0.7288], ["Y", 0.1619, 0.8565, 0.7741], ["O", 0.7456, 0.163, 0.835], ["O", 0.9325, 0.2307, 0.872], ["O", 0.3475, 0.3792, 0.6785], ["Ti", 0.9146, 0.0924, 0.6636], ["Ti", 0.4922, 0.287, 0.8274], ["O", 0.7937, 0.4041, 0.6868], ["Ti", 0.0717, 0.4118, 0.8848], ["Y", 0.5383, 0.8823, 0.6722], ["Ti", 0.2999, 0.9341, 0.8466], ["O", 0.5321, 0.5075, 0.9629], ["O", 0.2129, 0.2022, 0.7672], ["Ti", 0.8233, 0.5388, 0.6626], ["O", 0.6446, 0.6131, 0.9173], ["Ti", 0.3118, 0.5158, 0.6542], ["O", 0.2835, 0.0816, 0.681], ["O", 0.1033, 0.5696, 0.74], ["Ti", 0.4622, 0.7991, 0.7971], ["Y", 0.503, 0.5546, 0.7098], ["O", 0.7155, 0.3557, 0.6361], ["Ti", 0.0293, 0.1412, 0.9368], ["Y", 0.0736, 0.3676, 0.7158], ["Y", 0.9054, 0.9201, 0.7255], ["Y", 0.3502, 0.1975, 0.8898], ["Ti", 0.6818, 0.483, 0.9331], ["O", 0.1621, 0.7224, 0.8558], ["O", 0.0116, 0.0221, 0.9638], ["O", 0.3081, 0.6545, 0.6318], ["O", 0.3974, 0.8303, 0.8328], ["O", 0.5584, 0.3106, 0.9112], ["O", 0.3666, 0.5396, 0.918], ["O", 0.9536, 0.9335, 0.7768], ["O", 0.0655, 0.5006, 0.8156], ["O", 0.177, 0.8353, 0.6323], ["O", 0.4487, 0.6719, 0.7656], ["Ti", 0.1797, 0.934, 0.9202], ["O", 0.8848, 0.9821, 0.8388], ["O", 0.6998, 0.7225, 0.7406], ["O", 0.6431, 0.7909, 0.7993], ["O", 0.5371, 0.9624, 0.7819], ["O", 0.3159, 0.1447, 0.6317], ["O", 0.1554, 0.3258, 0.9621], ["O", 0.3615, 0.5769, 0.8178], ["O", 0.9652, 0.1306, 0.7377], ["O", 0.6123, 0.102, 0.6819], ["O", 0.2093, 0.4791, 0.8587], ["O", 0.6653, 0.1271, 0.9136], ["Y", 0.7203, 0.2568, 0.874], ["O", 0.5052, 0.4507, 0.7517], ["Ti", 0.9181, 0.1603, 0.837], ["O", 0.2978, 0.8533, 0.7382], ["Ti", 0.137, 0.6677, 0.6586], ["O", 0.1029, 0.2559, 0.8196], ["O", 0.3853, 0.1604, 0.9629], ["O", 0.8361, 0.403, 0.784], ["O", 0.2135, 0.9718, 0.876], ["O", 0.9085, 0.2455, 0.6828], ["Ti", 0.5218, 0.6361, 0.94], ["Ti", 0.3236, 0.9879, 0.6502], ["Ti", 0.8293, 0.9189, 0.8029], ["O", 0.3075, 0.8611, 0.6791], ["O", 0.4892, 0.6539, 0.6707], ["O", 0.9857, 0.661, 0.7862], ["O", 0.4001, 0.3618, 0.8035], ["O", 0.6403, 0.8311, 0.9564], ["O", 0.2363, 0.96, 0.8152], ["O", 0.1145, 0.5555, 0.9123], ["Ti", 0.3993, 0.2668, 0.7653], ["O", 0.1782, 0.5318, 0.6761], ["O", 0.1393, 0.8172, 0.9558], ["Y", 0.6858, 0.1783, 0.793], ["O", 0.8511, 0.1589, 0.9619], ["Ti", 0.8279, 0.5476, 0.809], ["Ti", 0.2278, 0.6261, 0.8306], ["Ti", 0.5213, 0.1603, 0.9418], ["O", 0.4678, 0.7725, 0.7142], ["O", 0.157, 0.0892, 0.9182], ["O", 0.3677, 0.0251, 0.9176], ["O", 0.0542, 0.352, 0.7669]]}, "structure_after_r2scan": {"lattice_angstrom": [[9.567, 5.524, 0.0], [-9.567, 5.524, 0.0], [0.0, 0.0, 47.21]], "sites_fractional": [["Ga", 0.9991, 0.503, 0.595], ["Ga", 0.1649, 0.8319, 0.5921], ["Ga", 0.0006, 0.0041, 0.5952], ["Ga", 0.1672, 0.3301, 0.5942], ["Ga", 0.3316, 0.6655, 0.5928], ["Ga", 0.3308, 0.1646, 0.5936], ["Ga", 0.4977, 0.4976, 0.592], ["Ga", 0.6658, 0.8306, 0.5949], ["Ga", 0.4985, 0.9994, 0.5936], ["Ga", 0.6728, 0.335, 0.5974], ["Ga", 0.8306, 0.6642, 0.5928], ["Ga", 0.8282, 0.1605, 0.5953], ["N", 0.1654, 0.6656, 0.5797], ["N", 0.3324, 0.9993, 0.5797], ["N", 0.1666, 0.1664, 0.5798], ["N", 0.3306, 0.4978, 0.5797], ["N", 0.5004, 0.833, 0.581], ["N", 0.503, 0.3307, 0.582], ["N", 0.6645, 0.6655, 0.5796], ["N", 0.8315, 0.9973, 0.5809], ["N", 0.6659, 0.1672, 0.5814], ["N", 0.8327, 0.4984, 0.5803], ["N", 0.9979, 0.835, 0.5814], ["N", 0.998, 0.3318, 0.583], ["Ga", 0.1662, 0.6661, 0.5389], ["Ga", 0.3336, 0.0002, 0.5389], ["Ga", 0.1666, 0.1666, 0.5391], ["Ga", 0.3326, 0.4995, 0.5389], ["Ga", 0.5006, 0.8336, 0.5395], ["Ga", 0.5013, 0.3326, 0.5399], ["Ga", 0.6666, 0.6672, 0.5389], ["Ga", 0.8331, 0.9996, 0.5397], ["Ga", 0.6668, 0.1675, 0.5399], ["Ga", 0.8329, 0.4992, 0.5394], ["Ga", 0.9995, 0.8341, 0.5396], ["Ga", 0.9997, 0.3332, 0.5403], ["N", 0.0, 0.5, 0.5257], ["N", 0.1667, 0.8333, 0.5257], ["N", 0.0, 0.0, 0.5257], ["N", 0.1667, 0.3333, 0.5257], ["N", 0.3333, 0.6667, 0.5257], ["N", 0.3333, 0.1667, 0.5257], ["N", 0.5, 0.5, 0.5257], ["N", 0.6667, 0.8333, 0.5257], ["N", 0.5, 0.0, 0.5257], ["N", 0.6667, 0.3333, 0.5257], ["N", 0.8333, 0.6667, 0.5257], ["N", 0.8333, 0.1667, 0.5257], ["Ga", 0.0, 0.5, 0.4843], ["Ga", 0.1667, 0.8333, 0.4843], ["Ga", 0.0, 0.0, 0.4843], ["Ga", 0.1667, 0.3333, 0.4843], ["Ga", 0.3333, 0.6667, 0.4843], ["Ga", 0.3333, 0.1667, 0.4843], ["Ga", 0.5, 0.5, 0.4843], ["Ga", 0.6667, 0.8333, 0.4843], ["Ga", 0.5, 0.0, 0.4843], ["Ga", 0.6667, 0.3333, 0.4843], ["Ga", 0.8333, 0.6667, 0.4843], ["Ga", 0.8333, 0.1667, 0.4843], ["N", 0.1667, 0.6667, 0.4707], ["N", 0.3333, 1.0, 0.4707], ["N", 0.1667, 0.1667, 0.4707], ["N", 0.3333, 0.5, 0.4707], ["N", 0.5, 0.8333, 0.4707], ["N", 0.5, 0.3333, 0.4707], ["N", 0.6667, 0.6667, 0.4707], ["N", 0.8333, 1.0, 0.4707], ["N", 0.6667, 0.1667, 0.4707], ["N", 0.8333, 0.5, 0.4707], ["N", 0.0, 0.8333, 0.4707], ["N", 1.0, 0.3333, 0.4707], ["Ga", 0.1667, 0.6667, 0.4293], ["Ga", 0.3333, 1.0, 0.4293], ["Ga", 0.1667, 0.1667, 0.4293], ["Ga", 0.3333, 0.5, 0.4293], ["Ga", 0.5, 0.8333, 0.4293], ["Ga", 0.5, 0.3333, 0.4293], ["Ga", 0.6667, 0.6667, 0.4293], ["Ga", 0.8333, 1.0, 0.4293], ["Ga", 0.6667, 0.1667, 0.4293], ["Ga", 0.8333, 0.5, 0.4293], ["Ga", 0.0, 0.8333, 0.4293], ["Ga", 1.0, 0.3333, 0.4293], ["N", 0.0, 0.5, 0.4157], ["N", 0.1667, 0.8333, 0.4157], ["N", 0.0, 0.0, 0.4157], ["N", 0.1667, 0.3333, 0.4157], ["N", 0.3333, 0.6667, 0.4157], ["N", 0.3333, 0.1667, 0.4157], ["N", 0.5, 0.5, 0.4157], ["N", 0.6667, 0.8333, 0.4157], ["N", 0.5, 0.0, 0.4157], ["N", 0.6667, 0.3333, 0.4157], ["N", 0.8333, 0.6667, 0.4157], ["N", 0.8333, 0.1667, 0.4157], ["Ga", 0.0, 0.5, 0.3743], ["Ga", 0.1667, 0.8333, 0.3743], ["Ga", 0.0, 0.0, 0.3743], ["Ga", 0.1667, 0.3333, 0.3743], ["Ga", 0.3333, 0.6667, 0.3743], ["Ga", 0.3333, 0.1667, 0.3743], ["Ga", 0.5, 0.5, 0.3743], ["Ga", 0.6667, 0.8333, 0.3743], ["Ga", 0.5, 0.0, 0.3743], ["Ga", 0.6667, 0.3333, 0.3743], ["Ga", 0.8333, 0.6667, 0.3743], ["Ga", 0.8333, 0.1667, 0.3743], ["N", 0.1667, 0.6667, 0.3607], ["N", 0.3333, 1.0, 0.3607], ["N", 0.1667, 0.1667, 0.3607], ["N", 0.3333, 0.5, 0.3607], ["N", 0.5, 0.8333, 0.3607], ["N", 0.5, 0.3333, 0.3607], ["N", 0.6667, 0.6667, 0.3607], ["N", 0.8333, 1.0, 0.3607], ["N", 0.6667, 0.1667, 0.3607], ["N", 0.8333, 0.5, 0.3607], ["N", 0.0, 0.8333, 0.3607], ["N", 1.0, 0.3333, 0.3607], ["H", 0.3333, 1.0, 0.3391], ["H", 0.1667, 0.1667, 0.3391], ["H", 0.3333, 0.5, 0.3391], ["H", 0.5, 0.8333, 0.3391], ["H", 0.6667, 0.6667, 0.3391], ["H", 0.6667, 0.1667, 0.3391], ["H", 0.8333, 0.5, 0.3391], ["H", 0.0, 0.8333, 0.3391], ["H", 1.0, 0.3333, 0.3391], ["Ga", 0.0025, 0.4994, 0.0013], ["Ga", 0.1656, 0.8326, 0.9979], ["Ga", 0.9999, 0.0005, 0.0006], ["Ga", 0.1676, 0.3314, 0.0008], ["Ga", 0.3343, 0.6645, 0.0014], ["Ga", 0.3356, 0.1644, 0.9995], ["Ga", 0.5007, 0.4978, 0.0016], ["Ga", 0.665, 0.8348, 0.997], ["Ga", 0.5026, 0.0003, 0.0002], ["Ga", 0.6659, 0.3323, 0.0005], ["Ga", 0.8338, 0.6633, 0.9995], ["Ga", 0.8354, 0.1684, 0.0011], ["N", 0.169, 0.6696, 0.0136], ["N", 0.3328, 0.9955, 0.0129], ["N", 0.1699, 0.1656, 0.0136], ["N", 0.3341, 0.4969, 0.0146], ["N", 0.5015, 0.8334, 0.0133], ["N", 0.4995, 0.3314, 0.0143], ["N", 0.6697, 0.6704, 0.0124], ["N", 0.8303, 0.9975, 0.0132], ["N", 0.6684, 0.1678, 0.0141], ["N", 0.8338, 0.4977, 0.0139], ["N", 0.9995, 0.8321, 0.0126], ["N", 0.0018, 0.3332, 0.0144], ["Ga", 0.1673, 0.668, 0.0548], ["Ga", 0.3329, 0.9989, 0.0544], ["Ga", 0.1677, 0.1669, 0.0548], ["Ga", 0.3332, 0.4992, 0.0554], ["Ga", 0.501, 0.8338, 0.0546], ["Ga", 0.4997, 0.3328, 0.0552], ["Ga", 0.6678, 0.6684, 0.0543], ["Ga", 0.8321, 0.9989, 0.0546], ["Ga", 0.667, 0.1671, 0.0551], ["Ga", 0.8331, 0.4995, 0.055], ["Ga", 0.0002, 0.833, 0.0544], ["Ga", 0.0002, 0.3333, 0.0553], ["N", 0.0, 0.5, 0.0686], ["N", 0.1667, 0.8333, 0.0686], ["N", 0.0, 0.0, 0.0686], ["N", 0.1667, 0.3333, 0.0686], ["N", 0.3333, 0.6667, 0.0686], ["N", 0.3333, 0.1667, 0.0686], ["N", 0.5, 0.5, 0.0686], ["N", 0.6667, 0.8333, 0.0686], ["N", 0.5, 0.0, 0.0686], ["N", 0.6667, 0.3333, 0.0686], ["N", 0.8333, 0.6667, 0.0686], ["N", 0.8333, 0.1667, 0.0686], ["Ga", 0.0, 0.5, 0.11], ["Ga", 0.1667, 0.8333, 0.11], ["Ga", 0.0, 0.0, 0.11], ["Ga", 0.1667, 0.3333, 0.11], ["Ga", 0.3333, 0.6667, 0.11], ["Ga", 0.3333, 0.1667, 0.11], ["Ga", 0.5, 0.5, 0.11], ["Ga", 0.6667, 0.8333, 0.11], ["Ga", 0.5, 0.0, 0.11], ["Ga", 0.6667, 0.3333, 0.11], ["Ga", 0.8333, 0.6667, 0.11], ["Ga", 0.8333, 0.1667, 0.11], ["N", 0.1667, 0.6667, 0.1236], ["N", 0.3333, 1.0, 0.1236], ["N", 0.1667, 0.1667, 0.1236], ["N", 0.3333, 0.5, 0.1236], ["N", 0.5, 0.8333, 0.1236], ["N", 0.5, 0.3333, 0.1236], ["N", 0.6667, 0.6667, 0.1236], ["N", 0.8333, 1.0, 0.1236], ["N", 0.6667, 0.1667, 0.1236], ["N", 0.8333, 0.5, 0.1236], ["N", 0.0, 0.8333, 0.1236], ["N", 1.0, 0.3333, 0.1236], ["Ga", 0.1667, 0.6667, 0.165], ["Ga", 0.3333, 1.0, 0.165], ["Ga", 0.1667, 0.1667, 0.165], ["Ga", 0.3333, 0.5, 0.165], ["Ga", 0.5, 0.8333, 0.165], ["Ga", 0.5, 0.3333, 0.165], ["Ga", 0.6667, 0.6667, 0.165], ["Ga", 0.8333, 1.0, 0.165], ["Ga", 0.6667, 0.1667, 0.165], ["Ga", 0.8333, 0.5, 0.165], ["Ga", 0.0, 0.8333, 0.165], ["Ga", 1.0, 0.3333, 0.165], ["N", 0.0, 0.5, 0.1786], ["N", 0.1667, 0.8333, 0.1786], ["N", 0.0, 0.0, 0.1786], ["N", 0.1667, 0.3333, 0.1786], ["N", 0.3333, 0.6667, 0.1786], ["N", 0.3333, 0.1667, 0.1786], ["N", 0.5, 0.5, 0.1786], ["N", 0.6667, 0.8333, 0.1786], ["N", 0.5, 0.0, 0.1786], ["N", 0.6667, 0.3333, 0.1786], ["N", 0.8333, 0.6667, 0.1786], ["N", 0.8333, 0.1667, 0.1786], ["Ga", 0.0, 0.5, 0.2201], ["Ga", 0.1667, 0.8333, 0.2201], ["Ga", 0.0, 0.0, 0.2201], ["Ga", 0.1667, 0.3333, 0.2201], ["Ga", 0.3333, 0.6667, 0.2201], ["Ga", 0.3333, 0.1667, 0.2201], ["Ga", 0.5, 0.5, 0.2201], ["Ga", 0.6667, 0.8333, 0.2201], ["Ga", 0.5, 0.0, 0.2201], ["Ga", 0.6667, 0.3333, 0.2201], ["Ga", 0.8333, 0.6667, 0.2201], ["Ga", 0.8333, 0.1667, 0.2201], ["N", 0.1667, 0.6667, 0.2336], ["N", 0.3333, 1.0, 0.2336], ["N", 0.1667, 0.1667, 0.2336], ["N", 0.3333, 0.5, 0.2336], ["N", 0.5, 0.8333, 0.2336], ["N", 0.5, 0.3333, 0.2336], ["N", 0.6667, 0.6667, 0.2336], ["N", 0.8333, 1.0, 0.2336], ["N", 0.6667, 0.1667, 0.2336], ["N", 0.8333, 0.5, 0.2336], ["N", 0.0, 0.8333, 0.2336], ["N", 1.0, 0.3333, 0.2336], ["H", 0.3333, 1.0, 0.2552], ["H", 0.1667, 0.1667, 0.2552], ["H", 0.3333, 0.5, 0.2552], ["H", 0.5, 0.8333, 0.2552], ["H", 0.6667, 0.6667, 0.2552], ["H", 0.6667, 0.1667, 0.2552], ["H", 0.8333, 0.5, 0.2552], ["H", 0.0, 0.8333, 0.2552], ["H", 1.0, 0.3333, 0.2552], ["O", 0.4774, 0.9936, 0.6326], ["Ti", 0.2114, 0.1895, 0.6618], ["O", 0.0332, 0.7711, 0.9091], ["O", 0.2274, 0.5251, 0.7318], ["O", 0.5409, 0.03, 0.9616], ["O", 0.4431, 0.1659, 0.8519], ["Ti", 0.2768, 0.0294, 0.7203], ["O", 0.8559, 0.0509, 0.9175], ["O", 0.2774, 0.7612, 0.7857], ["O", 0.1055, 0.3429, 0.912], ["Ti", 0.9925, 0.5316, 0.778], ["Ti", 0.2789, 0.4297, 0.8345], ["O", 0.0342, 0.5215, 0.9628], ["O", 0.3622, 0.1832, 0.7425], ["O", 0.8788, 0.702, 0.8475], ["Ti", 0.3012, 0.7139, 0.7423], ["Ti", 0.7562, 0.2338, 0.663], ["O", 0.0123, 0.0489, 0.6331], ["Ti", 0.9839, 0.6249, 0.9394], ["O", 0.059, 0.0985, 0.6842], ["Ti", 0.713, 0.0448, 0.9379], ["O", 0.0022, 0.5426, 0.633], ["O", 0.6403, 0.3258, 0.9617], ["O", 0.6884, 0.6279, 0.7987], ["O", 0.4976, 0.2621, 0.7943], ["O", 0.7953, 0.6392, 0.6309], ["O", 0.7941, 0.1227, 0.6337], ["O", 0.011, 0.6646, 0.678], ["O", 0.3691, 0.3676, 0.8589], ["O", 0.488, 0.504, 0.631], ["Ti", 0.0042, 0.7029, 0.8707], ["O", 0.6659, 0.4258, 0.84], ["O", 0.2001, 0.3321, 0.6333], ["O", 0.7087, 0.5747, 0.6789], ["O", 0.662, 0.8094, 0.634], ["O", 0.7755, 0.9344, 0.6843], ["O", 0.8376, 0.6253, 0.9608], ["Ti", 0.603, 0.6801, 0.7707], ["O", 0.9451, 0.5159, 0.8705], ["Ti", 0.6398, 0.6412, 0.6503], ["Ti", 0.2048, 0.4983, 0.9394], ["O", 0.8244, 0.4901, 0.918], ["O", 0.8537, 0.1513, 0.7965], ["O", 0.3447, 0.6343, 0.9637], ["Ti", 0.014, 0.2184, 0.7674], ["O", 0.0979, 0.9474, 0.7325], ["Y", 0.1468, 0.8626, 0.7731], ["O", 0.7399, 0.2118, 0.8382], ["O", 0.9169, 0.2748, 0.876], ["O", 0.3071, 0.3611, 0.6814], ["Ti", 0.8987, 0.0693, 0.6606], ["Ti", 0.4838, 0.3259, 0.8305], ["O", 0.8302, 0.3979, 0.6865], ["Ti", 0.0725, 0.4525, 0.8859], ["Y", 0.5353, 0.8698, 0.6729], ["Ti", 0.2918, 0.9674, 0.8434], ["O", 0.5261, 0.5078, 0.9626], ["O", 0.1996, 0.2798, 0.7664], ["Ti", 0.8379, 0.5362, 0.662], ["O", 0.6436, 0.6173, 0.9181], ["Ti", 0.3103, 0.5004, 0.6534], ["O", 0.2901, 0.0786, 0.6817], ["O", 0.0861, 0.6428, 0.7472], ["Ti", 0.4751, 0.8501, 0.7957], ["Y", 0.4167, 0.547, 0.7153], ["O", 0.7172, 0.3469, 0.6362], ["Ti", 0.0211, 0.1531, 0.937], ["Y", 0.0148, 0.395, 0.7118], ["Y", 0.9074, 0.9565, 0.7238], ["Y", 0.3303, 0.2022, 0.8891], ["Ti", 0.6676, 0.4805, 0.9351], ["O", 0.1633, 0.7583, 0.8501], ["O", 0.0036, 0.0263, 0.9626], ["O", 0.3108, 0.6457, 0.6316], ["O", 0.4037, 0.8737, 0.8308], ["O", 0.544, 0.3148, 0.9118], ["O", 0.3659, 0.5499, 0.918], ["O", 0.9543, 0.0109, 0.7744], ["O", 0.0808, 0.5304, 0.8104], ["O", 0.1764, 0.8325, 0.6313], ["O", 0.4503, 0.7096, 0.7647], ["Ti", 0.1709, 0.9466, 0.9255], ["O", 0.8721, 0.0226, 0.8402], ["O", 0.7155, 0.7673, 0.7428], ["O", 0.6502, 0.8414, 0.7981], ["O", 0.5476, 0.0105, 0.7796], ["O", 0.3056, 0.1351, 0.6322], ["O", 0.1528, 0.3299, 0.9618], ["O", 0.3678, 0.6134, 0.8192], ["O", 0.9626, 0.1742, 0.7314], ["O", 0.6204, 0.0972, 0.6813], ["O", 0.211, 0.5315, 0.8599], ["O", 0.6562, 0.1426, 0.915], ["Y", 0.728, 0.3127, 0.8789], ["O", 0.4932, 0.4874, 0.7539], ["Ti", 0.9069, 0.2022, 0.8407], ["O", 0.3076, 0.8998, 0.7367], ["Ti", 0.1499, 0.668, 0.6574], ["O", 0.0955, 0.2972, 0.8282], ["O", 0.3571, 0.1415, 0.9617], ["O", 0.8042, 0.4435, 0.7897], ["O", 0.1919, 0.9845, 0.8726], ["O", 0.9227, 0.2343, 0.6769], ["Ti", 0.5213, 0.6431, 0.94], ["Ti", 0.3239, 0.979, 0.6504], ["Ti", 0.8308, 0.9756, 0.8032], ["O", 0.3088, 0.8382, 0.6741], ["O", 0.4886, 0.6372, 0.673], ["O", 0.9718, 0.6935, 0.7939], ["O", 0.3767, 0.3858, 0.8073], ["O", 0.6386, 0.836, 0.9565], ["O", 0.2271, 0.9902, 0.8117], ["O", 0.1222, 0.5827, 0.9151], ["Ti", 0.3827, 0.3146, 0.7701], ["O", 0.1813, 0.527, 0.6755], ["O", 0.1336, 0.8218, 0.9581], ["Y", 0.6763, 0.2194, 0.7958], ["O", 0.8469, 0.1673, 0.9619], ["Ti", 0.8069, 0.5887, 0.8146], ["Ti", 0.2387, 0.6667, 0.8271], ["Ti", 0.5062, 0.1567, 0.941], ["O", 0.4312, 0.7599, 0.7138], ["O", 0.1473, 0.1008, 0.9183], ["O", 0.351, 0.0255, 0.9156], ["O", 0.9709, 0.3662, 0.7609]]}, "definitions": "The barrier for holes is the channel's valence edge less the insulator's, and that for electrons is the insulator's conduction edge less the channel's. By our own rule, the glass's valence edge passes over one filled level for every 20 anions, which in oxides usually puts it 0.2 to 0.7 eV under the highest, and with nitrogen can put it further. Its conduction edge passes over up to as many empty levels that are spread over fewer than ten atoms.", "notes_on_the_results": {"known_limit": "Against 12 measured cases on GaN and SiC, ten of this method's conduction edges were within about 0.8 eV, as often high as low. MgO's was about 3 eV too low, and that of an oxide of Al and Ti 1.5 eV too high. So a change in the barrier for electrons between insulators was no better than predicting none. "}, "run_times": ["r²SCAN and HSE06 on the channel's crystal (4 atoms): 11 s on 16 vCPUs (Intel Xeon).", "melt, quench and vibrations of the glass with PET-MAD, 6 runs (116 atoms): 1,840 to 1,941 s each on 4 vCPUs (AMD EPYC).", "r²SCAN relaxation of the glass in the DFT code, 6 runs (116 atoms): 172 to 366 s each on 16 vCPUs (AMD EPYC).", "levels of the glass in the DFT code, once with HSE06 and twice with dielectric-dependent PBE0, 6 runs (116 atoms): 298 to 775 s each on 16 vCPUs (AMD EPYC, Intel Xeon).", "melt and quench of the insulator on the channel with PET-MAD, 10 runs (293 atoms): 1,028 to 1,683 s each on 16 vCPUs (AMD EPYC).", "r²SCAN relaxation of the stack in the DFT code, 10 runs (383 atoms): 350 to 833 s each on 16 vCPUs (AMD EPYC)."]}